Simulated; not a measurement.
{"formula": "Ti8PdAu3", "space_group": "P4/mmm", "property": "optical response and colour of a metal", "method": {"name": "r²SCAN", "program": "dft", "known_error": "In our tests on 21 metals, its reflectance near 633 nm missed the measured one by 4 percentage points in the median, but by 19 to 28 in copper, TiN and AuAl₂, and in an earlier test by 38 in VN."}, "notes": ["The spectrum is that of independent particles, without local fields or spin–orbit coupling. The free electrons' damping isn't calculated, but taken as 0.1 eV. The transitions between bands are smeared by 0.1 eV, and their lifetimes, which would smooth peaks and dips, are left out.", "A reflectance is a flat surface's at normal incidence, and the colour is that of its mirror reflection in daylight. They and ε are means over polarisations. The film is free-standing and has that mean ε, and the sunlight is AM1.5G. The sphere is far smaller than the wavelength, and a value for a range is a mean over photon energy. The dip is the lowest clear local minimum from 390 to 750 nm, and its place is only rough.", "r²SCAN puts the filled d bands of Au too high, so any transitions from them begin too low, in a true metal by some tenths of an eV.", "The lowest plasmon is taken as the first energy at which ε₁ rises through zero with an ε₂ under 2, or under 5 if that zero is sharp. The strongest peak of energy loss can lie far higher. Over 8 eV ε₁ often grazes zero, so the plasmon can be many eV wide, and another zero could have counted. Its energy hasn't been tested against measurement."], "values": {"unscreened_plasma_energy_of_free_electrons_eV": 3.51, "least_unscreened_plasma_energy_over_polarisations_eV": 2.84, "polarisation_of_plasmon_and_onset": "across c", "lowest_plasmon_eV": 12.7, "interband_onset_eV": null, "reflectance_percent": {"450 nm": 57, "550 nm": 59, "633 nm": 60, "650 nm": 60}, "permittivity_at_633_nm": {"ε1": -3.1, "ε2": 27}, "dip_in_reflectance": {"wavelength_nm": 570, "reflectance_percent": 57}, "interband_ε2": {"0.5 eV": 45, "0.75 eV": 42, "1 eV": 31, "1.25 eV": 31, "1.5 eV": 38, "2 eV": 26, "3 eV": 11, "5 eV": 8.3}, "plasmonic_quality_−ε1/ε2_at_633_nm": 0.12, "colour_CIELAB": {"L*": 82, "a*": -3, "b*": 2, "C*": 3}, "sunlight_absorbed_by_an_opaque_piece_percent": 40, "daylight_through_a_10_nm_film_percent": 17, "width_of_hyperbolic_range_eV": 0.0, "absorption_of_a_small_sphere_in_water_um2_per_um3": {"400 to 700 nm": 15, "700 to 1350 nm": 3.9}, "mean_interband_ε2_from_800_to_2500_nm": 36}, "structure": {"cell": {"a": 3.04, "c": 21.735}, "sites": [["Ti", "2g", 0, 0, 0.16], ["Ti", "2g", 0, 0, 0.3308], ["Ti", "2h", 0.5, 0.5, 0.0776], ["Ti", "2h", 0.5, 0.5, 0.4146], ["Pd", "1a", 0, 0, 0], ["Au", "1b", 0, 0, 0.5], ["Au", "2h", 0.5, 0.5, 0.2452]], "relaxed_in": "r²SCAN", "starting_structure": "a guess, made by putting other elements into a structure that a learned potential had relaxed, and scaling its cell"}, "ground_state": {"method": "r²SCAN", "program": "dft", "energy_above_hull_meV_per_atom": 51, "magnetic_order": "none"}, "notes_on_the_results": {"notes": ["The free electrons' plasma energy is 3.51 eV (3.8 across c and 2.8 along c). The plasmon is given for light polarised across c, where the crystal conducts best. That polarisation's ε₁ first rises through zero at 0.60 eV, but with an ε₂ of 49 that is too damped to count as a plasmon. The lowest zero that is sharp, or has little loss, is the plasmon at 12.70 eV.", "For light polarised across c, the ε₂ of the transitions between bands is already over 1 at 0.3 eV, the lowest energy that is looked at, so no onset is given. A clear window, in which it stays under 1 just above the plasmon, is looked for only where the plasmon lies under 5 eV.", "At 633 nm, by axis, ε is −5.2 + 31i across c and 1.0 + 19i along c. Depending on the polarisation, it reflects 63% across c and 52% along c, a contrast of 11 points.", "Between 0.5 and 5 eV, a small sphere of it in water absorbs with its most prominent peak at 4.77 eV, where its cross-section for each volume is 63 μm² per μm³ and ε is −2.1 + 6.0i for the polarisation that absorbs most. The sphere's plasmon needs ε₁ near −3.5 and a small ε₂.", "From 5.05 eV to 5.86 eV, ε₁ is negative for one polarisation and positive for another, and that is the widest of several such stretches. But to count as hyperbolic it has to be larger in size than ε₂ in both, and no such range is 0.05 eV wide. Within that stretch it comes nearest at 5.30 eV, where ε is −2.1 + 9.9i across c and 1.5 + 6.8i along c."]}, "run_times": {"this_property": ["r²SCAN single point with independent-particle optics (12 atoms, 288 k-points, 144-point k-mesh for the optics, 193 bands, k·p interpolation between the k-points): 2.2 min on 4 vCPUs (Intel Xeon)."]}}